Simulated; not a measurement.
{"what": "Modifying a surface, as before an etch: OH replaced by F, on hydroxylated rutile SnO₂(110), with 4.7 terminal OH and 4.7 bridging OH per nm²", "coverage": "3 exchanges in the cell, which is 2.3 per nm², or 1/2 for each (1×1) cell of the unreconstructed face", "series": "The coverage changes, through 1, 3, 6, 9 and 12 in the cell.", "method": "Plane-wave PAW DFT in our DFT code, with a smooth cutoff centred on 570 eV, a Γ-centred 2×2 mesh, a dipole correction, and Gaussian smearing of 0.02 eV, extrapolated to zero. Slabs and gases were relaxed in r²SCAN+rVV10. RPBE, rev-vdW-DF2 and HSE06 are single points on the r²SCAN+rVV10 structures and lattice, and of those only rev-vdW-DF2 has dispersion. The cell keeps the untreated lattice, so a modified layer can be strained. Energies have no zero-point, thermal or spin–orbit terms, and none is a barrier. Each slab's energy had a search for lower electronic states, spin-polarised ones included (a lighter one in HSE06). Each gas is the lowest of a few shapes, in each functional's own lowest spin, which needn't be the measured ground state.", "starting_surface": "Sn₄₈H₂₄O₁₀₈, over 128.8 Å². The slab was cut from the bulk crystal, with 4 trilayers, of which the lowest 2 are held. Water was split on it, at places that were sought with the learned potential PET-MAD and ranked in r²SCAN+rVV10. Its back has the same ending, which is held too. Binding on this face changes with the number of layers. On the bare slab, split water is bound about 0.1 eV (6%) more weakly than with five or six.", "search": "Basin hopping with short anneals, on the learned potentials PET-MAD-XS and PET-MAD-S (1.6), which have no spin, tried 5,989 structures, with the added atoms on the surface, in its bonds and beneath it. The lowest structures with other added elements were also tried here, first on a learned potential. The surface's own atoms could move, but none was added or lost beyond the exchange, which fixes only the net composition. A structure didn't count if a molecule had come off (but for a hydride that hydrogen bonds hold), if two like added atoms had bonded, if one lay among the held atoms, or if it stood over 6 Å above the starting top. DFT calculated 16 of them and relaxed 13, with PET-MAD-S choosing the optimiser's steps. The lowest in this cell needn't be the real surface's form, nor one that it can reach.", "known_errors": "This surface's values haven't been checked against measurements. On elemental metals, r²SCAN+rVV10 overbound 14 measured adatoms by a mean 12% of their bonds (0.41 eV), and RPBE erred by 5%. Against nine measured enthalpies of reactions among main-group gases, the bare electronic energies were off by a mean 2% (0.16 eV) in r²SCAN+rVV10, 8% in RPBE, 5% in rev-vdW-DF2 and 2% in HSE06. Against four of tungsten's fluorides, which also lack spin–orbit coupling, r²SCAN+rVV10 overbound by a mean 7% (0.9 eV). Removal energies haven't been checked against measurements, and aren't etch rates. They can jump by several eV between coverages, with how well the hole heals. Of about 1,600 whose remaining atoms another calculation also reached, a fifth were over 10% lower with the rest in its lowest known form. RPBE's removal energies can be far below the others'. In one test each on Si, TiN and HfO₂, relaxing the slabs in RPBE at its own volume raised them by 1, 5 and 19% (up to 0.65 eV), which closed under a fifth of that difference. A second search, twice as hard and from another seed, ended over 0.05 eV a cell above or below the first in 3 of 78 plain overlayers, and in 33 of 76 rebuilt layers. Those 33 differed by a median 3% of the mean reaction energy (0.04 eV), and four by over 10%. On the same structures and one k-point, VASP differed from our DFT code by a mean 0.7% in both 173 reaction energies (0.01 eV) and 100 removal energies (0.03 eV).", "lowest_structure_in_r²SCAN+rVV10": "The added atoms lie on the surface, and break none of its back bonds.", "reaction_energies_eV (negative is downhill)": [{"reaction": "OH(surface) + HF(g) → F(surface) + H₂O(g)", "mean_from_the_starting_surface": {"r²SCAN+rVV10": -0.23, "RPBE": -0.31, "rev-vdW-DF2": -0.19, "HSE06": -0.25}, "methods_on_its_sign": "they agree", "mean_from_1_to_3_in_the_cell": {"r²SCAN+rVV10": -0.23, "RPBE": -0.32, "rev-vdW-DF2": -0.19, "HSE06": -0.26}}, {"reaction": "OH(surface) + 1/2 F₂(g) → F(surface) + 1/2 O₂(g) + 1/2 H₂(g)", "mean_from_the_starting_surface": {"r²SCAN+rVV10": -0.56, "RPBE": -0.65, "rev-vdW-DF2": -0.48, "HSE06": -0.55}, "methods_on_its_sign": "they agree"}], "the_modified_layer": {"about": "All in r²SCAN+rVV10, as means over each group. For the surface's own atoms, two numbers are the values before and after the modification. Bonds are judged by distance. A back bond joins two of the starting surface's atoms, other than H and terminal groups, and counts as broken once it's 25% longer or another atom has gone into it. ICOHP (more negative for a stronger covalent bond, and not a bond energy) and the bond order ICOBI come from our DFT code's own, still provisional projection, and compare only between bonds of the same elements. Bader's charges are left out where their basins are in doubt. Löwdin's depend on the projection, and show only trends.", "added_atoms": [{"atoms": "3 F, bonded to 1 Sn", "height_over_those_Å": 1.89, "Bader_charge_e": -0.75, "Löwdin_charge_e": -0.54, "F–Sn": {"length_Å": 1.965, "ICOHP_eV": -5.21, "ICOBI": 0.49}}], "lowest_and_highest_added_atom_over_the_starting_top_Å": [-0.51, -0.5], "mean_distance_to_the_nearest_like_added_atom_Å": {"F": 3.23}, "the_surface's_atoms": [{"atoms": "3 Sn, bonded to 1 F of the added atoms", "rise_Å": -0.01, "Bader_charge_e": [2.6, 2.65], "change_of_Löwdin_charge_e": 0.06, "back_bonds_an_atom": {"before": 5.0, "kept": 5.0}, "kept_back_bonds": {"to": "O", "length_Å": [2.078, 2.073], "ICOHP_eV": [-4.54, -4.58], "ICOBI": [0.476, 0.484]}}], "broken_back_bonds_in_the_cell": 0}, "levels_eV": {"about": "The edges are the highest filled and lowest empty levels on the mesh, from the vacuum over the top face. The whole slab's are often states of its untreated back, so the upper half's take only levels with a third or more of their weight above about the starting slab's middle, and can jump by 1 eV or more as a level crosses that share. They are a thin slab's, which may be surface states, and aren't the bulk's ionisation energy or electron affinity.", "edges": {"r²SCAN+rVV10": {"before": {"whole_slab": [-7.49, -5.21], "upper_half": [-7.49, -5.21]}, "after": {"whole_slab": [-7.98, -5.75], "upper_half": [-7.98, -5.75]}}, "HSE06": {"before": {"whole_slab": [-8.39, -5.0], "upper_half": [-8.39, -5.0]}, "after": {"whole_slab": [-8.89, -5.57], "upper_half": [-8.89, -5.57]}}}, "rise_of_the_vacuum_level_over_the_held_atoms'_potential": {"r²SCAN+rVV10": 0.54, "RPBE": 0.52, "rev-vdW-DF2": 0.53, "HSE06": 0.55}}, "other_structures": {"others_that_r²SCAN+rVV10_relaxed_to_within_0.01_to_0.2_eV_a_cell": 5, "some_with_other_sites_or_bonds (which needn't be the next lowest)": [{"r²SCAN+rVV10_energy_above_this_one_eV_a_cell": 1.28, "added_atoms": "2 F bonded to 1 Sn; 1 F bonded to 3 Sn, with at least one of those over 0.6 Å above it. Broken bonds of the surface's own: 0."}]}, "structure": {"about": "Relaxed in r²SCAN+rVV10, in Cartesian Å, and without its 126 deepest atoms.", "cell": [[11.709, 0.0, 0.0], [4.018, 10.997, 0.0], [0.0, 0.0, 34.0]], "added": ["F 5.71 8.77 16.40", "F 2.98 6.91 16.39", "F 12.07 5.08 16.39"], "others": ["H 7.81 9.93 16.93", "H 6.37 0.78 16.91", "H 8.79 2.60 16.84", "O 8.28 10.63 16.45", "O 6.87 1.47 16.45", "O 9.36 3.27 16.45", "H 4.57 10.22 16.26", "H 11.04 6.54 16.26", "H 13.67 8.36 16.25", "H 3.22 1.00 16.21", "H 5.84 2.83 16.21", "H 8.46 4.62 16.20", "O 10.54 7.26 15.80", "O 4.07 10.92 15.80", "O 13.16 9.08 15.80", "O 5.31 3.57 15.79", "O 2.69 1.74 15.79", "O 7.93 5.39 15.79", "O 7.97 8.13 14.67", "O 5.35 6.30 14.67", "O 2.73 4.47 14.67", "O 11.82 2.64 14.66", "O 10.60 9.96 14.65", "O 9.20 0.79 14.65", "Sn 9.74 2.81 14.53", "Sn 12.37 4.64 14.51", "Sn 8.52 10.14 14.51", "Sn 3.28 6.47 14.51", "Sn 7.12 0.98 14.50", "Sn 5.90 8.30 14.49", "Sn 9.14 6.45 14.45", "Sn 3.90 2.79 14.44", "Sn 6.53 4.62 14.44", "Sn 14.39 10.12 14.44", "Sn 1.29 0.96 14.44", "Sn 11.77 8.29 14.44", "O 3.85 8.46 14.30", "O 10.32 4.79 14.28", "O 12.94 6.62 14.27", "O 5.06 1.12 14.26", "O 6.46 10.28 14.25", "O 7.67 2.95 14.22", "O 10.38 7.47 13.17", "O 11.61 0.14 13.16", "O 13.01 9.30 13.16", "O 5.13 3.82 13.16", "O 2.52 1.99 13.16", "O 7.76 5.65 13.16"]}, "run_times": ["r²SCAN+rVV10 relaxation of the starting surface in our DFT code, with other functionals' single points (180 atoms): 3,320 s on 16 vCPUs (Intel Xeon).", "r²SCAN+rVV10 relaxations of a gas in our DFT code, with other functionals' single points, 5 runs (2 to 3 atoms): 29 to 1,851 s each on 8 vCPUs (AMD EPYC).", "r²SCAN+rVV10 relaxations with the treatment undone, in our DFT code (180 atoms): 939 s on 16 vCPUs (Intel Xeon).", "HSE06 single points in our DFT code, from r²SCAN+rVV10's states, 2 runs (177 to 180 atoms): 2,320 to 2,795 s each on 32 vCPUs (AMD EPYC 9755, Intel Xeon).", "basin hopping on the learned potentials PET-MAD-XS and PET-MAD-S (1.6), 2 runs (177 atoms): 3,201 to 3,390 s each on 16 vCPUs (AMD EPYC, Intel Xeon).", "r²SCAN+rVV10 relaxations of a coverage's candidates in our DFT code, with other functionals' single points (177 atoms): 4,395 s on 16 vCPUs (Intel Xeon).", "relaxations with a learned potential, and not DFT (177 atoms): 2 s on one shared H100.", "a look for atoms to remove, on the learned potential PET-MAD-S (1.6): 2 s on 16 vCPUs (Intel Xeon)."]}